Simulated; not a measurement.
{"material": "Im-3m Mo(110) on Fm-3m Co₂MnAl(110)", "family": "joints between two conductors", "design": {"substrate": "Co2MnAl", "film": "Mo", "fit": 1}, "method": "One abrupt interface between two stoichiometric slabs in vacuum, at 0 K, with the film strained to the substrate. Indices are on the axes of each space group's standard setting. Each crystal was relaxed beforehand in r²SCAN+rVV10 in VASP. The learned potential PET-MAD ranked its faces and endings, and with D3 chose the arrangement, and but for magnetic metals and some other magnets set the film's thinning and inner displacements and each slab's far face, which DFT holds as they are. r²SCAN+rVV10 in our DFT code (PAW, 480 eV, dipole correction) relaxed up to 6 Å on each side of the interface, and the same atoms of each slab alone, for up to three pairs of endings. The values are those of the pair with the highest work of separation less the cost of its two cuts, which is the potential's less what the bare slabs gain in DFT.", "check_against_measurements": {"summary": "The works were compared with published values for 30 pairs. The 6 pairs of solid elements, whose values rest on estimated surface energies, were 0.27 J/m² off (root mean square), but the 24 of a metal on a carbide, nitride or boride, mostly measured as liquid drops and then raised by 28% (the median by which the solid metals' calculated surface energies exceed their liquids' measured surface tensions), were 1.3 J/m² too high on average, and their differences hardly beat predicting none (1.15 against 1.26 J/m²). The work functions of 41 faces, nearly all of elements, were 0.31 eV off, and 0.11 eV too low on average. Works between other compounds, and the distance, are unchecked. About a fifth of the library was added after this comparison: most of its magnets, ordered alloys and semimetals, every crystal of over 24 atoms, and those with Pr, Nd or a noble gas.", "properties": {"work of separation": {"bar": "missed, with an error in a change of 1.18 J/m², against a bar of 0.45 and 1.44 for predicting no change", "least_change_taken_as_resolved": "1.45 J/m²"}, "contact potential": {"bar": "missed, with an error in a change of 0.41 eV, against a bar of 0.30 and 0.82 for predicting no change", "least_change_taken_as_resolved": "0.45 eV"}}}, "warnings": ["r²SCAN often makes a magnetic metal's moments too large, as it may Co₂MnAl's.", "Nothing tests how far the two crystals would react in time, or whether this interface could be grown. Other faces, endings or oxygen contents can give very different values."], "substrate": {"formula": "Co2MnAl", "space_group": "Fm-3m", "lattice_lengths_A": [5.646, 5.646, 5.646], "face": "(110)", "cells_in_the_ending": 1, "outer_planes_before_relaxing": "Co₂MnAl, Co₂MnAl at 2.0 Å", "on_the_relaxed_bare_face": "each element's outermost atom lies at a depth of 0.0 Å for Co, 0.1 Å for Mn and 0.1 Å for Al", "bare_work_function_eV": 4.81}, "film": {"formula": "Mo", "space_group": "Im-3m", "lattice_lengths_A": [3.149, 3.149, 3.149], "face": "(110)", "cells_in_the_ending": 1, "outer_planes_before_relaxing": "Mo, Mo at 2.2 Å", "note": "The lattice lengths are the unstrained crystal's, and the bare levels the strained film's.", "bare_work_function_eV": 4.51}, "fit": "6 cells of Mo(110) on 2 of Co₂MnAl(110), with [1-1-1] along [001], in 45.1 Å² and 84 atoms; the film is strained by +3.5% and +3.5% in the plane and −2.8% along its normal", "values": {"work_of_separation_J_per_m2": 5.05, "shortest_distance_across_A": 2.45, "contact_potential_eV": -0.3}, "standard_errors": {}, "definitions": {"work_of_separation_J_per_m2": "The energy to part the interface into two relaxed slabs, with the film still strained.", "shortest_distance_across_A": "The shortest distance between an atom of the substrate and one of the film.", "contact_potential_eV": "The film's work function less the substrate's, on the bare faces that join."}, "search": ["the learned potential PET-MAD, with D3's dispersion, relaxed 32 placings, and has a work of separation of 5.14 J/m² for this one", "Co₂MnAl ends, before relaxing and in one cell of its face, in Co₂MnAl, Co₂MnAl at 2.0 Å", "the potential has no spin, and was given Ni in place of Co and Cr in place of Mn", "in the search, magnetic Co₂MnAl kept its bulk's structure throughout"], "other_endings": [], "bonding": "shortest distance across 2.45 Å (Mo–Co, the film's atom first); contacts within 1.17 times their covalent radii and 0.7 Å of both atoms' shortest: Mo–Co 26.6 per nm² at 2.45–2.95 Å, Mo–Mn 8.9 per nm² at 2.68–2.69 Å, Mo–Al 8.9 per nm² at 2.72–2.73 Å", "magnetism": ["bulk Co₂MnAl is ferromagnetic, with 0.8 µB on Co and 2.9 µB on Mn and 4.1 µB for each formula unit, which came lowest from 10 collinear starts in VASP's r²SCAN before it was relaxed, by 54 meV for each magnetic atom; longer and non-collinear orders weren't tried, and the real crystal's may differ", "in our DFT code's spheres, which differ from VASP's, its magnetic atoms nearest the interface have 1.1 to 1.2 µB on Co and 3.0 µB on Mn, against 1.5 µB on Co and 3.4 µB on Mn at the bare face; inside the slab they have 0.8 µB on Co and 2.8 µB on Mn", "with spins started as in the bulk, the joined cell has 56.2 µB, and its parts 59.5"], "moments_of_the_structures_atoms_bohr_magnetons": [1.42, 1.42, 3.42, -0.11, 1.02, 1.02, 2.88, -0.11, 0.84, 0.84, 2.84, -0.1, 0.87, 0.89, 2.84, -0.1, 1.05, 1.05, 2.98, -0.1, 1.18, 1.14, 3.0, -0.06, 1.42, 1.42, 3.42, -0.11, 1.02, 1.02, 2.88, -0.11, 0.85, 0.85, 2.84, -0.1, 0.89, 0.87, 2.83, -0.1, 1.0, 1.0, 2.98, -0.1, 1.14, 1.19, 2.98, -0.07, -0.01, 0.0, 0.0, -0.01, -0.03, -0.03, -0.0, 0.0, -0.01, -0.01, 0.01, -0.03, -0.0, 0.0, -0.01, 0.0, 0.01, -0.12, -0.01, 0.0, 0.0, -0.0, -0.03, -0.12, 0.0, 0.0, -0.01, -0.0, 0.02, -0.12, 0.0, 0.0, -0.01, 0.0, 0.02, -0.12], "structure": {"cell_A": [[0.0, 5.646, 0.0], [-7.984, 0.0, 0.0], [0.0, 0.0, 35.84]], "symbols": "Co Co Mn Al Co Co Mn Al Co Co Mn Al Co Co Mn Al Co Co Mn Al Co Co Mn Al Co Co Mn Al Co Co Mn Al Co Co Mn Al Co Co Mn Al Co Co Mn Al Co Co Mn Al Mo Mo Mo Mo Mo Mo Mo Mo Mo Mo Mo Mo Mo Mo Mo Mo Mo Mo Mo Mo Mo Mo Mo Mo Mo Mo Mo Mo Mo Mo Mo Mo Mo Mo Mo Mo", "substrate_atoms": 48, "positions_from_the_learned_potential_A": [[-3.99, 1.41, 6.51], [-3.99, 4.23, 6.51], [-2.0, 2.82, 6.51], [-2.0, 0.0, 6.51], [-2.0, 4.23, 8.51], [-2.0, 1.41, 8.51], [-3.99, 0.0, 8.51], [-3.99, 2.82, 8.51], [-3.99, 1.41, 10.5], [-3.99, 4.23, 10.5], [-2.0, 2.82, 10.5], [-2.0, 0.0, 10.5], [-2.0, 4.23, 12.5], [-2.0, 1.41, 12.5], [-3.99, 0.0, 12.5], [-3.99, 2.82, 12.5], [-3.99, 1.41, 14.5], [-3.99, 4.23, 14.5], [-2.0, 2.82, 14.5], [-2.0, 0.0, 14.5], [-2.0, 4.23, 16.49], [-2.0, 1.41, 16.49], [-3.99, 0.0, 16.49], [-3.99, 2.82, 16.49], [0.0, 1.41, 6.51], [0.0, 4.23, 6.51], [-5.99, 2.82, 6.51], [-5.99, 0.0, 6.51], [-5.99, 4.23, 8.51], [-5.99, 1.41, 8.51], [0.0, 0.0, 8.51], [0.0, 2.82, 8.51], [0.0, 1.41, 10.5], [0.0, 4.23, 10.5], [-5.99, 2.82, 10.5], [-5.99, 0.0, 10.5], [-5.99, 4.23, 12.5], [-5.99, 1.41, 12.5], [0.0, 0.0, 12.5], [0.0, 2.82, 12.5], [0.0, 1.41, 14.5], [0.0, 4.23, 14.5], [-5.99, 2.82, 14.5], [-5.99, 0.0, 14.5], [-5.99, 4.23, 16.49], [-5.99, 1.41, 16.49], [0.0, 0.0, 16.49], [0.0, 2.82, 16.49], [-4.0, 1.4, 29.33], [-2.67, 2.35, 27.3], [-4.0, 1.4, 25.11], [-2.67, 2.35, 22.96], [-3.98, 1.4, 20.79], [-2.62, 2.4, 18.72], [-6.66, 2.34, 29.33], [-5.33, 3.29, 27.3], [-6.66, 2.35, 25.11], [-5.33, 3.28, 22.96], [-6.66, 2.34, 20.78], [-5.37, 3.24, 18.72], [-1.34, 3.29, 29.33], [-0.01, 4.23, 27.3], [-1.34, 3.29, 25.11], [-7.98, 4.23, 22.97], [-1.34, 3.29, 20.79], [-0.01, 4.27, 18.64], [-4.0, 4.23, 29.33], [-2.67, 5.17, 27.3], [-4.0, 4.23, 25.11], [-2.67, 5.17, 22.96], [-4.02, 4.23, 20.79], [-2.66, 5.25, 18.66], [-6.66, 5.17, 29.33], [-5.33, 0.46, 27.3], [-6.66, 5.17, 25.11], [-5.33, 0.47, 22.96], [-6.66, 5.18, 20.8], [-5.34, 0.39, 18.66], [-1.34, 0.46, 29.33], [-0.01, 1.4, 27.3], [-1.34, 0.46, 25.11], [-0.02, 1.41, 22.97], [-1.34, 0.45, 20.8], [-0.0, 1.37, 18.63]], "relaxed_positions_A": [[-3.99, 1.41, 6.51], [-3.99, 4.23, 6.51], [-2.0, 2.82, 6.51], [-2.0, 0.0, 6.51], [-2.0, 4.23, 8.51], [-2.0, 1.41, 8.51], [-3.99, 0.0, 8.51], [-3.99, 2.82, 8.51], [-3.99, 1.41, 10.5], [-3.99, 4.23, 10.5], [-2.0, 2.82, 10.5], [-2.0, 0.0, 10.5], [-2.0, 4.24, 12.51], [-2.0, 1.4, 12.51], [-3.99, 0.0, 12.5], [-3.99, 2.82, 12.5], [-3.99, 1.4, 14.51], [-3.99, 4.24, 14.51], [-1.99, 2.81, 14.51], [-1.99, -0.02, 14.52], [-1.99, 4.18, 16.61], [-1.99, 1.35, 16.62], [-3.99, 0.0, 16.48], [-3.99, 2.82, 16.42], [0.0, 1.41, 6.51], [0.0, 4.23, 6.51], [-5.99, 2.82, 6.51], [-5.99, 0.0, 6.51], [-5.99, 4.23, 8.51], [-5.99, 1.41, 8.51], [0.0, 0.0, 8.51], [0.0, 2.82, 8.51], [0.0, 1.41, 10.5], [0.0, 4.23, 10.5], [-5.99, 2.82, 10.5], [-5.99, 0.0, 10.5], [-5.99, 4.24, 12.51], [-5.99, 1.41, 12.51], [-0.0, -0.0, 12.5], [-0.0, 2.82, 12.5], [-0.0, 1.4, 14.5], [0.0, 4.24, 14.5], [-5.99, 2.84, 14.51], [-5.99, 0.02, 14.52], [-5.99, 4.29, 16.62], [-5.99, 1.47, 16.61], [-0.0, -0.0, 16.49], [-0.0, 2.82, 16.43], [-3.99, 1.41, 29.39], [-2.66, 2.35, 27.36], [-4.0, 1.41, 25.18], [-2.67, 2.35, 23.01], [-3.99, 1.4, 20.86], [-2.61, 2.43, 18.73], [-6.65, 2.35, 29.39], [-5.33, 3.29, 27.36], [-6.66, 2.35, 25.18], [-5.32, 3.29, 23.01], [-6.64, 2.34, 20.88], [-5.39, 3.21, 18.73], [-1.33, 3.29, 29.39], [-0.0, 4.23, 27.36], [-1.34, 3.29, 25.18], [-7.99, 4.23, 23.02], [-1.35, 3.3, 20.88], [-0.02, 4.23, 18.77], [-3.99, 4.23, 29.39], [-2.66, 5.17, 27.36], [-4.0, 4.23, 25.18], [-2.67, 5.17, 23.01], [-4.0, 4.24, 20.86], [-2.58, 5.27, 18.73], [-6.65, 5.17, 29.39], [-5.33, 0.47, 27.36], [-6.66, 5.17, 25.18], [-5.32, 0.47, 23.01], [-6.65, 5.16, 20.88], [-5.41, 0.37, 18.73], [-1.33, 0.47, 29.39], [-0.0, 1.41, 27.36], [-1.34, 0.47, 25.18], [-0.0, 1.41, 23.02], [-1.34, 0.48, 20.88], [0.01, 1.41, 18.77]], "largest_force_eV_per_A": 0.062}, "run_times": ["structure search with the learned potential PET-MAD and D3 (84 atoms): 96 s on 16 vCPUs (AMD EPYC).", "r²SCAN+rVV10 relaxation of a slab in our DFT code, 3 runs (36 to 84 atoms): 29 to 1,531 s each on 16 vCPUs (AMD EPYC, Intel Xeon).", "r²SCAN+rVV10 single point of a slab in our DFT code (84 atoms): 313 s on 60 vCPUs (Intel Xeon).", "r²SCAN+rVV10 single point of a slab in our DFT code, 2 runs (36 to 48 atoms): 21 to 107 s each on 16 vCPUs (Intel Xeon)."]}